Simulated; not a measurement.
{"formula": "CaTiAs", "space_group": "P4/nmm", "property": "Bader charges", "method": {"name": "r²SCAN, with Bader's analysis of the density", "program": "our DFT code", "known_error": "In our tests on over 100 crystals, our DFT code's and VASP's mean charges of an element differed by 0.01 e in the median, and by about 0.3 e at most, in perchlorates, where our DFT code's match a calculation with all the electrons."}, "notes": ["A Bader charge is not an oxidation state: in a salt it's usually smaller, and in an alloy it also counts how the atoms share the space.", "Our own script averages the atoms' charges, and gives any maximum of the density on a bond between two like atoms of a non-metal or metalloid to those atoms.", "Electrons between the atoms, as in an electride, count as an atom's unless the density has a maximum there.", "The remaining notes are on the crystal's structure and ground state.", "r²SCAN can give a metal moments that are too large, or that the real one lacks, and can choose the wrong order."], "caution": "The crystal's structure or ground state is in some doubt; see the notes after the results.", "values": {"mean_charges_e": {"Ca": 1.32, "Ti": 0.71, "As": -2.03}, "mean_basin_volumes_Å3": {"Ca": 14.5, "Ti": 15.0, "As": 33.8}}, "structure": {"origin_choice": 2, "cell": {"a": 4.035, "c": 7.775}, "sites": [["Ca", "2c", 0.25, 0.25, 0.3434], ["Ti", "2a", 0.75, 0.25, 0], ["As", "2c", 0.25, 0.25, 0.7622]], "relaxed_in": "r²SCAN", "starting_structure": "a calculated one from the Alexandria database"}, "ground_state": {"method": "r²SCAN", "program": "our DFT code", "energy_above_hull_meV_per_atom": 78, "magnetic_order": "antiferromagnetic"}, "notes_on_the_results": {"notes": ["The remaining notes are on the crystal's structure and ground state.", "In its magnetic order, a distortion strains the crystal by up to 0.4%, which is averaged out in the structure that is given."]}, "run_times": {"this_property": ["Our DFT code, r²SCAN single point with Bader charges (24 atoms, 256 k-points, spin-polarised): 3.9 min on 16 vCPUs (AMD EPYC)."]}}